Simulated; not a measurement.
{"material": "Pd(001) on Al₂O₃(11−20) (corundum structure)", "family": "metal films on oxides and halides", "design": {"metal": "Pd(001)", "substrate": "Al2O3(11-20)"}, "interface": "Pd(001) on Al₂O₃(11−20) (corundum structure)", "metal_structure": "fcc", "model": "A clean film on a clean face, at 0 K. It is strained to a common cell with at least six of its atoms to a layer, and never to a smaller one or a multiple of that, even where the two lattices match, so it usually meets the face at many different sites. The work of adhesion is the work to part them, or twice the metal's surface energy if that is less. The contact angle follows from it by the Young–Dupré equation.", "method": "r²SCAN+rVV10 with PAW at 450 eV, in the DFT code. The learned potential PET-MAD searched for the face's reconstruction and the film's placing, and DFT relaxed the lowest that it found, with the ceramic's lower half held and the film's outer layers rigid. There is no dipole correction. Each material's crystal and surface energy, and an insulator's band edges, were calculated once beforehand, and aren't among this design's timed runs.", "check_against_measurements": {"summary": "The work of adhesion was compared with published wetting, mostly read at second hand (Harding 1970, Ogino 1973, Li 1992, Gladkikh 2015, and others). Nearly all is of liquid drops, whose works were divided by 0.78, the median ratio of the liquids' measured tensions to the calculated surface energies. On 46 pairs, changes were 0.73 J/m² off, against 0.84 for predicting none, but changes of substrate alone were no better than predicting none, and Fe, Co and Ni on silica came out about 1 J/m² too low. So the least change is supported only for a change of metal. A single contact angle, fitted to all pairs, does better, at 0.60. Pairs that reacted in the laboratory were left out, though some are allowed here, such as Ti on MgO. The angle was not scored, and the height and the barrier are unchecked. Three pairs that were found later, on Y₂O₃ and BaTiO₃, were missed by 0.4 to 0.6 J/m², and leave those figures nearly as they are. Only 16 of the listed crystals were compared, so the rest are unchecked, as are films of Sb, Bi and compounds.", "properties": {"work of adhesion": {"bar": "missed, with an error in a change of 0.73 J/m² where at most 0.45 was allowed, and 73% of signs right where 80% were needed", "least_change_taken_as_resolved": "0.8 J/m²"}}, "failed": {"a work of adhesion's change between two substrates": "an error in a change of 0.68 J/m², against a bar of 0.45 and 0.60 for predicting no change"}}, "work_of_adhesion_J_per_m2": 1.38, "work_to_part_J_per_m2": 1.38, "work_to_part_before_sides_relax_J_per_m2": 1.86, "work_to_part_by_PET_MAD_J_per_m2": 0.91, "contact_angle_degrees": 110, "metal_surface_energy_J_per_m2": 2.1, "ceramic_surface_energy_mean_of_both_faces_J_per_m2": 2.51, "first_layer_above_highest_ceramic_atom_angstrom": 1.65, "first_layer_to_nearest_ceramic_atom": {"Pd–O": {"least_angstrom": 2.03, "mean_angstrom": 2.27}, "Pd–Al": {"least_angstrom": 2.66, "mean_angstrom": 2.91}}, "in_the_top_angstrom_of_a_cell_of_the_bare_face": "3 O and 4 Al", "area_angstrom2": 71.2, "film_principal_strains": [0.0474, -0.003], "angle_as_laid_between_film_shortest_in_plane_bond_and_face_shortest_repeat_degrees": 32.4, "k_mesh": [3, 3, 1], "electron_barrier_with_HSE06_edges_eV": 3.73, "ceramic_HSE06_gap_on_its_mesh_eV": 8.16, "barrier_range_over_the_middle_atoms_eV": 0.32, "barrier_definition": "The bulk's HSE06 conduction edge, lined up on the electrostatic potential at the slab's middle atoms, less the slab's r²SCAN+rVV10 Fermi level. The range is the span of those atoms' line-ups. That span is between single sites of a thin, relaxed slab, and isn't the mean's error. In 173 test designs the innermost atoms alone moved the mean by at most about 0.25 eV.", "bulk_HSE06_and_r2SCAN_edges_seconds_on_16_CPUs": 27, "structure_relaxed_by_PET_MAD": {"cell_angstrom": [[-6.465, 5.094, 0.0], [-7.506, -5.094, 0.0], [0.0, 0.0, 27.43]], "elements": ["O", "O", "O", "O", "O", "O", "Al", "Al", "Al", "Al", "Al", "Al", "Al", "Al", "O", "O", "O", "O", "O", "O", "O", "O", "O", "O", "O", "O", "Al", "Al", "Al", "Al", "Al", "Al", "Al", "Al", "O", "O", "O", "O", "O", "O", "O", "O", "O", "O", "O", "O", "Al", "Al", "Al", "Al", "Al", "Al", "Al", "Al", "O", "O", "O", "O", "O", "O", "O", "O", "O", "O", "O", "O", "Al", "Al", "Al", "Al", "Al", "Al", "Al", "Al", "O", "O", "O", "O", "O", "O", "Pd", "Pd", "Pd", "Pd", "Pd", "Pd", "Pd", "Pd", "Pd", "Pd", "Pd", "Pd", "Pd", "Pd", "Pd", "Pd", "Pd", "Pd", "Pd", "Pd", "Pd", "Pd", "Pd", "Pd", "Pd", "Pd", "Pd", "Pd", "Pd", "Pd", "Pd", "Pd", "Pd", "Pd", "Pd", "Pd"], "positions_angstrom": [[-1.748, -0.003, 5.5], [-8.734, -0.003, 5.5], [-4.003, 1.808, 5.752], [-10.989, 1.808, 5.752], [-5.955, 3.285, 5.753], [-6.476, -1.809, 5.753], [-2.392, 1.327, 6.387], [-9.378, 1.327, 6.387], [-8.089, -1.332, 6.388], [-7.568, 3.762, 6.388], [-11.724, -1.608, 6.476], [-4.738, -1.608, 6.476], [-5.741, 1.606, 6.475], [-6.262, -3.488, 6.475], [-8.024, -3.317, 7.044], [-7.503, 1.777, 7.044], [-9.964, -1.778, 7.046], [-2.978, -1.778, 7.046], [-5.24, -0.0, 7.277], [-12.226, -0.0, 7.277], [-4.98, 2.546, 7.971], [-5.5, -2.548, 7.971], [-7.736, -0.761, 8.097], [-7.215, 4.333, 8.097], [-2.744, 0.761, 8.097], [-9.729, 0.761, 8.097], [-5.553, 4.073, 8.82], [-6.073, -1.021, 8.82], [-4.406, 1.021, 8.821], [-11.392, 1.021, 8.821], [-8.446, -4.03, 8.76], [-7.925, 1.064, 8.76], [-9.541, -1.064, 8.76], [-2.555, -1.064, 8.76], [-6.23, 0.78, 9.521], [-6.75, -4.314, 9.521], [-11.235, -0.78, 9.521], [-4.249, -0.78, 9.521], [-8.993, -2.547, 9.713], [-8.472, 2.547, 9.713], [-1.743, 0.002, 10.279], [-8.735, -0.002, 10.284], [-3.991, 1.764, 10.486], [-10.983, 1.758, 10.484], [-5.961, 3.334, 10.487], [-6.489, -1.759, 10.488], [-2.301, 1.498, 11.187], [-9.299, 1.495, 11.186], [-8.176, -1.494, 11.2], [-7.65, 3.595, 11.179], [-11.673, -1.501, 11.184], [-4.69, -1.494, 11.185], [-5.791, 1.497, 11.178], [-6.318, -3.589, 11.185], [-8.002, -3.304, 11.903], [-7.478, 1.767, 11.874], [-9.992, -1.778, 11.898], [-2.997, -1.779, 11.87], [-5.233, 0.007, 12.08], [-12.232, 0.003, 12.101], [-4.976, 2.556, 12.73], [-5.49, -2.55, 12.707], [-7.772, -0.797, 12.949], [-7.241, 4.327, 12.913], [-2.699, 0.781, 12.919], [-9.704, 0.755, 12.921], [-5.517, 4.1, 13.615], [-6.022, -1.068, 13.688], [-4.452, 1.016, 13.613], [-11.446, 1.036, 13.635], [-8.429, -3.934, 13.572], [-7.873, 1.092, 13.515], [-9.612, -1.115, 13.558], [-2.575, -1.122, 13.509], [-6.239, 0.719, 14.215], [-6.811, -4.324, 14.274], [-11.225, -0.711, 14.291], [-4.202, -0.741, 14.198], [-9.067, -2.534, 14.49], [-8.465, 2.529, 14.34], [-12.448, -1.856, 16.077], [-14.583, -0.136, 16.136], [-16.161, -2.405, 16.365], [-17.98, -4.492, 16.143], [-16.8, 1.531, 16.029], [-18.324, -0.742, 16.336], [-20.075, -2.738, 15.926], [-14.016, -4.093, 16.333], [-22.269, -1.119, 16.098], [-10.314, -1.54, 18.008], [-12.466, 0.184, 18.012], [-14.165, -2.106, 18.146], [-16.001, -4.449, 18.135], [-14.604, 1.882, 18.004], [-16.326, -0.388, 18.139], [-18.166, -2.731, 18.141], [-18.471, 1.298, 18.127], [-20.312, -1.05, 18.122], [-12.226, -1.85, 19.984], [-14.382, -0.152, 19.984], [-16.165, -2.416, 19.984], [-17.949, -4.68, 19.984], [-16.537, 1.546, 19.984], [-18.32, -0.718, 19.984], [-20.104, -2.982, 19.984], [-14.01, -4.114, 19.984], [-22.259, -1.284, 19.984], [-10.257, -1.568, 21.93], [-12.412, 0.13, 21.93], [-14.196, -2.134, 21.93], [-15.98, -4.397, 21.93], [-14.567, 1.828, 21.93], [-16.351, -0.436, 21.93], [-18.135, -2.7, 21.93], [-18.506, 1.262, 21.93], [-20.29, -1.002, 21.93]]}, "structure_relaxed_by_DFT": {"cell_angstrom": [[-6.465, 5.094, 0.0], [-7.506, -5.094, 0.0], [0.0, 0.0, 27.43]], "elements": ["O", "O", "O", "O", "O", "O", "Al", "Al", "Al", "Al", "Al", "Al", "Al", "Al", "O", "O", "O", "O", "O", "O", "O", "O", "O", "O", "O", "O", "Al", "Al", "Al", "Al", "Al", "Al", "Al", "Al", "O", "O", "O", "O", "O", "O", "O", "O", "O", "O", "O", "O", "Al", "Al", "Al", "Al", "Al", "Al", "Al", "Al", "O", "O", "O", "O", "O", "O", "O", "O", "O", "O", "O", "O", "Al", "Al", "Al", "Al", "Al", "Al", "Al", "Al", "O", "O", "O", "O", "O", "O", "Pd", "Pd", "Pd", "Pd", "Pd", "Pd", "Pd", "Pd", "Pd", "Pd", "Pd", "Pd", "Pd", "Pd", "Pd", "Pd", "Pd", "Pd", "Pd", "Pd", "Pd", "Pd", "Pd", "Pd", "Pd", "Pd", "Pd", "Pd", "Pd", "Pd", "Pd", "Pd", "Pd", "Pd", "Pd", "Pd"], "positions_angstrom": [[-1.748, -0.003, 5.5], [-8.734, -0.003, 5.5], [-4.003, 1.808, 5.752], [-10.989, 1.808, 5.752], [-5.955, 3.285, 5.753], [-6.476, -1.809, 5.753], [-2.392, 1.327, 6.387], [-9.378, 1.327, 6.387], [-8.089, -1.332, 6.388], [-7.568, 3.762, 6.388], [-11.724, -1.608, 6.476], [-4.738, -1.608, 6.476], [-5.741, 1.606, 6.475], [-6.262, -3.488, 6.475], [-8.024, -3.317, 7.044], [-7.503, 1.777, 7.044], [-9.964, -1.778, 7.046], [-2.978, -1.778, 7.046], [-5.24, -0.0, 7.277], [-12.226, -0.0, 7.277], [-4.98, 2.546, 7.971], [-5.5, -2.548, 7.971], [-7.736, -0.761, 8.097], [-7.215, 4.333, 8.097], [-2.744, 0.761, 8.097], [-9.729, 0.761, 8.097], [-5.553, 4.073, 8.82], [-6.073, -1.021, 8.82], [-4.406, 1.021, 8.821], [-11.392, 1.021, 8.821], [-8.446, -4.03, 8.76], [-7.925, 1.064, 8.76], [-9.541, -1.064, 8.76], [-2.555, -1.064, 8.76], [-6.23, 0.78, 9.521], [-6.75, -4.314, 9.521], [-11.235, -0.78, 9.521], [-4.249, -0.78, 9.521], [-8.993, -2.547, 9.713], [-8.472, 2.547, 9.713], [-1.742, 0.003, 10.269], [-8.735, -0.003, 10.275], [-3.986, 1.774, 10.467], [-10.983, 1.758, 10.475], [-5.967, 3.335, 10.474], [-6.493, -1.761, 10.476], [-2.299, 1.501, 11.183], [-9.299, 1.494, 11.189], [-8.175, -1.491, 11.206], [-7.655, 3.596, 11.182], [-11.674, -1.5, 11.188], [-4.696, -1.494, 11.189], [-5.796, 1.507, 11.163], [-6.318, -3.588, 11.186], [-8.003, -3.303, 11.893], [-7.478, 1.764, 11.857], [-9.993, -1.778, 11.889], [-2.998, -1.781, 11.857], [-5.222, 0.021, 12.034], [-12.237, 0.002, 12.09], [-4.979, 2.556, 12.697], [-5.496, -2.553, 12.684], [-7.77, -0.804, 12.933], [-7.24, 4.334, 12.891], [-2.704, 0.781, 12.889], [-9.711, 0.744, 12.896], [-5.52, 4.087, 13.622], [-6.036, -1.119, 13.745], [-4.475, 0.973, 13.519], [-11.452, 1.025, 13.62], [-8.43, -3.947, 13.56], [-7.864, 1.065, 13.494], [-9.616, -1.117, 13.556], [-2.568, -1.126, 13.501], [-6.226, 0.698, 14.179], [-6.811, -4.324, 14.259], [-11.235, -0.723, 14.272], [-4.202, -0.748, 14.153], [-9.067, -2.542, 14.47], [-8.443, 2.516, 14.288], [-12.381, -1.901, 16.044], [-14.534, -0.199, 16.112], [-16.182, -2.408, 16.303], [-17.944, -4.52, 16.119], [-16.713, 1.492, 16.03], [-18.33, -0.738, 16.296], [-20.042, -2.755, 15.883], [-14.01, -4.059, 16.287], [-22.217, -1.128, 16.048], [-10.284, -1.548, 17.965], [-12.446, 0.173, 17.962], [-14.184, -2.107, 18.102], [-15.996, -4.419, 18.092], [-14.579, 1.87, 17.951], [-16.345, -0.397, 18.094], [-18.167, -2.708, 18.095], [-18.487, 1.297, 18.088], [-20.317, -1.018, 18.08], [-12.23, -1.841, 19.914], [-14.385, -0.143, 19.914], [-16.169, -2.407, 19.914], [-17.953, -4.671, 19.914], [-16.54, 1.555, 19.914], [-18.324, -0.709, 19.914], [-20.108, -2.973, 19.914], [-14.014, -4.105, 19.914], [-22.263, -1.275, 19.914], [-10.261, -1.558, 21.86], [-12.416, 0.14, 21.86], [-14.2, -2.124, 21.86], [-15.983, -4.388, 21.86], [-14.571, 1.838, 21.86], [-16.355, -0.426, 21.86], [-18.138, -2.69, 21.86], [-18.51, 1.272, 21.86], [-20.294, -0.992, 21.86]]}, "run_times": ["search of a film's placings with PET-MAD (116 atoms): 75 s on 16 vCPUs (AMD EPYC).", "r²SCAN+rVV10 relaxation of a slab, 5 runs (36 to 116 atoms): 46 to 213 s each on 16 vCPUs (AMD EPYC, Intel Xeon).", "r²SCAN+rVV10 levels of a slab (116 atoms): 52 s on 16 vCPUs (AMD EPYC)."]}